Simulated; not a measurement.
{"material": "amorphous Sb₃₆As₂₈Se₃₆", "nominal_atomic_percent": {"As": 28.0, "Sb": 36.0, "Se": 36.0}, "how_its_cells_were_made": "A learned potential (a NEP) cooled 6 melts of about 100 atoms (starting temperature 1200 K) at 0.7 K/ps, under 0.3 GPa, and another, PET-MAD, annealed them. VASP, in r²SCAN+rVV10 without spin, then relaxed each glass's atoms and volume at 0 K. The melts were cooled under a load, which was chosen to bring six trial glasses near their measured densities. So fast a quench leaves more disorder than a real glass has, and the composition may really crystallise or unmix.", "cell": "Number 5 of 6. One cell's values scatter about the glass's.", "atoms_in_the_cell": {"As": 28, "Sb": 36, "Se": 36}, "structure": {"method": "A learned potential's quench, last relaxed in r²SCAN+rVV10 by our DFT code.", "cubic_cell_side_angstrom": 14.307, "positions_angstrom": {"As": [[7.45, 0.53, 12.27], [6.98, 11.63, 12.13], [9.36, 9.1, 11.85], [11.37, 1.42, 9.72], [9.11, 2.33, 11.87], [8.17, 13.19, 10.61], [8.63, 14.06, 14.31], [7.33, 13.48, 3.42], [5.39, 12.2, 4.26], [11.4, 6.36, 3.74], [10.04, 0.84, 7.64], [8.26, 5.26, 1.74], [3.76, 12.09, 2.41], [11.36, 2.2, 5.98], [10.73, 10.5, 10.38], [13.11, 0.09, 8.41], [13.48, 0.95, 6.11], [10.04, 3.02, 14.1], [6.32, 2.56, 0.33], [7.13, 9.52, 10.82], [10.36, 12.57, 11.7], [4.08, 0.96, 8.99], [9.15, 11.11, 13.36], [1.91, 11.93, 9.83], [6.79, 12.87, 1.09], [11.86, 9.82, 4.79], [8.45, 1.85, 1.28], [1.24, 14.17, 9.14]], "Sb": [[6.9, 3.74, 12.19], [12.72, 1.33, 2.44], [0.82, 8.49, 0.24], [1.82, 4.97, 13.53], [6.38, 4.01, 6.98], [1.38, 2.8, 4.22], [11.68, 8.81, 7.32], [4.55, 12.69, 9.86], [14.3, 6.64, 9.22], [12.76, 6.13, 6.85], [7.21, 7.24, 0.31], [4.51, 14.22, 5.99], [8.22, 5.63, 4.4], [11.26, 12.59, 4.37], [4.05, 9.47, 1.42], [6.15, 9.23, 4.68], [1.63, 12.84, 13.09], [9.72, 8.5, 3.96], [13.53, 11.66, 0.95], [4.77, 0.4, 1.13], [6.65, 1.67, 8.72], [10.7, 6.28, 1.15], [2.48, 5.5, 4.6], [13.11, 9.63, 11.32], [4.61, 7.24, 7.74], [1.88, 10.85, 3.84], [0.18, 3.87, 10.15], [0.57, 7.45, 5.48], [4.17, 7.79, 11.92], [7.78, 10.68, 8.49], [0.86, 0.89, 11.58], [1.7, 10.48, 7.55], [13.33, 8.15, 3.2], [3.62, 1.98, 11.52], [8.28, 6.66, 9.35], [4.84, 4.15, 2.01]], "Se": [[4.37, 10.09, 13.22], [3.49, 9.02, 4.83], [10.46, 1.13, 3.97], [2.87, 5.29, 7.23], [8.32, 5.88, 12.52], [13.08, 12.32, 12.83], [13.47, 10.51, 8.22], [0.85, 13.81, 1.12], [11.22, 12.48, 1.78], [1.54, 7.55, 12.22], [13.81, 4.26, 12.65], [5.8, 5.8, 9.6], [8.83, 4.66, 7.82], [4.24, 13.72, 13.15], [8.78, 11.77, 4.46], [12.1, 7.27, 10.43], [7.89, 8.35, 7.28], [6.55, 9.47, 2.1], [0.58, 2.76, 6.77], [4.27, 2.02, 4.59], [4.77, 6.18, 0.29], [2.91, 4.4, 10.75], [5.78, 6.57, 4.47], [11.8, 3.69, 9.5], [7.67, 3.14, 4.85], [0.66, 6.21, 1.39], [3.37, 8.68, 9.58], [7.07, 0.14, 6.7], [13.25, 3.73, 3.15], [11.18, 13.01, 7.84], [9.97, 8.81, 1.38], [2.66, 3.01, 1.15], [5.3, 11.28, 7.77], [12.65, 8.76, 13.77], [11.78, 1.37, 14.31], [1.56, 12.48, 5.81]]}}, "density": {"method": "The volume that VASP's r²SCAN+rVV10 gave after the learned potential's quench.", "known_error": "It was about 4% under the measured density in 32 chalcogenide glasses and films.", "g_per_cm3": 5.29}, "thermal_conductivity": {"method": "Calculated by the harmonic theory of Allen and Feldman, in r²SCAN+rVV10 without spin, by our plane-wave PAW DFT code. That relaxed the cell's atoms again at its volume, to 0.003 eV/Å, and found its force constants by perturbation theory, at 300 eV and Γ. They were interpolated to 4×4×4 wavevectors, with the long-ranged forces of the Born charges. A mode's diffusivity sums its couplings to the others by the heat flux, and we gave that sum's delta function a Gaussian's standard deviation of 0.35 meV, which is four spacings of the lower half of the modes. The modes have Bose–Einstein statistics, and the structure is frozen at every temperature. Anharmonicity, the long free paths of sound waves, any electrons' heat and a film's interfaces are left out.", "known_error": "It usually reads low, and it failed its check on changes. For about 35 chalcogenide glasses and films at room temperature, it gave a median of about 0.75 of the measured value, and 0.6 to 1.15 for eight in ten. Most bulk selenides read about 0.7, as did Ge₂Sb₂Te₅, the best-measured film, while one laboratory's films and two Te-rich glasses mostly read high. It followed the changes among bulk Ge–Ga–Se glasses, but among like tellurides it did worse than assuming none. Other temperatures are unchecked, and many such glasses soften or crystallise below 600 K.", "at_300_k_w_per_m_k": 0.166, "along_x_y_and_z_at_300_k_w_per_m_k": [0.16, 0.17, 0.169], "by_temperature_w_per_m_k": {"100 K": 0.152, "150 K": 0.16, "200 K": 0.164, "250 K": 0.165, "300 K": 0.166, "400 K": 0.167, "500 K": 0.168, "600 K": 0.168}}, "dielectric_response": {"method": "Perturbation theory in r²SCAN+rVV10 by our DFT code, on one shifted k-point, with the ions' part from the harmonic modes at Γ. One soft mode can dominate that part in a cell.", "known_error": "These weren't checked against measurements, and defect levels in a quenched cell's gap can inflate them. In 99 chalcogenide cells the electronic constant was a median 6% above that of a method in VASP, and the static one 9%. In this cell, the program warned that the k-points may be too few for this response.", "electronic_dielectric_constant": 14.5, "static_dielectric_constant": 28.6, "mean_born_charges_e": {"As": -0.09, "Sb": 2.3, "Se": -2.23}}, "run_times": ["r²SCAN+rVV10 relaxation, perturbation theory with a field and Allen–Feldman sums in our DFT code (100 atoms): 1,141 s on 16 vCPUs (AMD EPYC)."]}